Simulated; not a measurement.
{"formula": "Ba3W2O9", "space_group": "R-3c", "property": "Bader charges", "method": {"name": "r²SCAN, with Bader's analysis of the density", "program": "our DFT code", "known_error": "In our tests on over 100 crystals, our DFT code's and VASP's mean charges of an element differed by 0.01 e in the median, and by about 0.3 e at most, in perchlorates, where our DFT code's match a calculation with all the electrons."}, "notes": ["Sites are numbered by element in the order of the structure's list, and are given only where an element's atoms differ by 0.05 e or more.", "A Bader charge is not an oxidation state: in a salt it's usually smaller, and in an alloy it also counts how the atoms share the space.", "Our own script averages the atoms' charges, and gives any maximum of the density on a bond between two like atoms of a non-metal or metalloid to those atoms.", "The values leave out spin–orbit coupling.", "The remaining notes are on the crystal's structure and ground state.", "In a wide-gap oxide of Ti, V, Nb, Ta, Mo or W, the gap in r²SCAN is typically 0 to 15% below the measured edge of absorption, by our tests."], "structure": {"cell": {"a": 10.159, "c": 13.996}, "sites": [["Ba", "18e", 0.3291, 0, 0.25], ["W", "12c", 0, 0, 0.145], ["O", "18e", 0.8549, 0, 0.25], ["O", "36f", -0.0014, 0.1604, 0.0896]], "relaxed_in": "r²SCAN", "starting_structure": "a measured one from the Crystallography Open Database"}, "values": {"mean_charges_e": {"Ba": 1.65, "W": 3.02, "O": -1.22}, "charges_of_unlike_sites_e": {"O1": -1.32, "O2": -1.17}, "mean_basin_volumes_Å3": {"Ba": 22.9, "W": 8.8, "O": 13.6}}, "ground_state": {"method": "r²SCAN", "program": "our DFT code", "energy_above_hull_meV_per_atom": 0, "magnetic_order": "none"}, "run_times": {"this_property": ["Our DFT code, r²SCAN single point with Bader charges (28 atoms, 108 k-points): 15 s on 16 vCPUs (Intel Xeon)."]}}